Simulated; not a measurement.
{"formula": "C4H14Ga2N2Se5", "space_group": "C2/c", "property": "band gap", "method": {"name": "HSE06, without phonons or spin–orbit coupling, but for the values that name the coupling", "program": "dft", "known_error": "In our tests on 150 semiconductors to which it gave 1 to 4 eV, HSE06 missed the measured gap by 0.3 eV on average, and was up to about 1 eV too narrow in ionic ones."}, "notes": ["HSE06's band edges were sought on its k-mesh, at points where the ground state's bands lie at or near their edges, and where its own levels pointed to a narrower gap. So a place that symmetry doesn't fix is usually taken from those bands, and is only rough.", "Coordinates of k are in the reciprocal axes of the conventional cell."], "structure": {"cell": {"a": 11.585, "b": 11.699, "c": 10.92, "beta": 109.26}, "sites": [["N", "8f", 0.2147, 0.0607, 0.1219], ["H", "8f", 0.0682, 0.0826, 0.9508], ["H", "8f", 0.131, 0.2602, 0.8837], ["H", "8f", 0.1414, 0.2755, 0.047], ["H", "8f", 0.1711, 0.0995, 0.1799], ["H", "8f", 0.2116, 0.0587, 0.9295], ["H", "8f", 0.1924, 0.4284, 0.8401], ["H", "8f", 0.1995, 0.0274, 0.6235], ["Ga", "8f", 0.1222, 0.2715, 0.4009], ["C", "8f", 0.1651, 0.1048, 0.9867], ["C", "8f", 0.183, 0.2328, 0.9824], ["Se", "4e", 0, 0.1335, 0.25], ["Se", "8f", 0.0125, 0.4521, 0.3628], ["Se", "8f", 0.1777, 0.2207, 0.6265]], "relaxed_in": "r²SCAN+rVV10", "starting_structure": "a measured one from the Crystallography Open Database"}, "values": {"band_gap_eV": 2.67, "gap_type": "indirect", "valence_top_at": "near k = (0.44, 0, 0.16)", "conduction_bottom_at": "Γ", "least_direct_gap_eV": 2.7, "least_direct_gap_at": "near k = (0.35, 0, 0.03)", "band_gap_with_spin_orbit_eV": 2.66}, "ground_state": {"method": "r²SCAN+rVV10", "program": "dft", "energy_above_hull_meV_per_atom": 8, "band_gap_eV": 1.98, "magnetic_order": "none"}, "notes_on_the_results": {"notes": ["At their nearest, the two edges' k-points lie 0.30 Å⁻¹ apart.", "The gap with spin–orbit coupling is HSE06's, less the 0.01 eV that the coupling takes from the gap in r²SCAN on this structure."]}, "run_times": {"this_property": ["HSE06 single point with band energies (54 atoms, 18 k-points, bands at 6 k-points): 47 s on 32 vCPUs (AMD EPYC).", "r²SCAN single point, 2 runs (54 atoms): 9 s (18 k-points) and 23 s (64 k-points) on 16 vCPUs (AMD EPYC).", "r²SCAN single point with band energies, 3 runs (54 atoms, 18 k-points): from 11 s (bands at 11 k-points) to 26 s (bands at 53 k-points) on 16 vCPUs (AMD EPYC), summing to 53 s.", "r²SCAN+SOC single point with band energies (54 atoms, 18 k-points, with a search for the band edges over many further k-points): 35 s on 16 vCPUs (AMD EPYC).", "Together these used 57 vCPU-minutes.", "Of these, the runs added for a study of the band edges with spin–orbit coupling (methods run: r²SCAN, r²SCAN+SOC) used 32 vCPU-minutes.", "A calculation may also rest on runs that weren't added for it."]}}